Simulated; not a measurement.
{"material": "Si₀.₄₀₆₂₅Ge₀.₅Sn₀.₀₉₃₇₅/Ge on Ge(001)", "family": "junctions of silicon, germanium and tin", "design": {"substrate": "Ge", "face": "001", "first": "Si0.40625Ge0.5Sn0.09375", "second": "Ge"}, "junction": "Si₀.₄₀₆₂₅Ge₀.₅Sn₀.₀₉₃₇₅/Ge on Ge(001)", "substrate": "Ge", "face": "001", "method": "VASP 6.6.1, with our DFT code for larger cells. Each layer is strained to the substrate's lattice and relaxed in r²SCAN+rVV10. Its band edges are HSE06's, plus the shift that spin–orbit coupling gives the valence edge in r²SCAN. A superlattice of the two, relaxed in r²SCAN, lines them up. An alloy's conduction edge is the centre of its lowest unfolded valley. An alloy's valence edge comes from the centre of its cell's three top levels, split again by the standard three-band formula, with its parents' calculated splitting under this strain and the cell's own strength of spin–orbit coupling. For the first layer, our DFT code then relaxed the small cell and several random ones of 256 atoms in r²SCAN+rVV10, under the same strain, and calculated their levels in HSE06. The random cells' mean edges take the place of the small cell's. They are lined up with that cell by the mean potential at their atoms. The two programs' energies are matched at the small cell's highest filled and lowest empty levels, and our DFT code's unfolded weights are scaled to match VASP's in the small cell. The superlattice, the spin–orbit shift and the structures that are shown are the small cell's. In each random cell, the top levels that the strain leaves within 0.1 eV of the highest are averaged and split again, and a valley's centre leaves out levels over 1 eV above its median.", "check_against_measurements": {"summary": "Against 19 measured junctions on (001), the barrier for holes missed by 0.10 eV on average, which passed narrowly. Most were measured by only one laboratory each, 17 have pure silicon as one side, and only three differ in tin, by up to 10%. The four barriers for electrons all join silicon to alloys with at most 35% germanium, so those in germanium-rich or tin alloys are unchecked, as are junctions of germanium with its tin alloys, the (110) face and the gaps.", "properties": {"barrier for holes": {"bar": "met", "least_change_taken_as_resolved": "0.2 eV"}, "barrier for electrons": {"bar": "missed, with only four measured junctions against the six needed, though those were 0.05 eV off on average", "least_change_taken_as_resolved": "0.2 eV"}}}, "limits": "The atoms are at rest and the interfaces abrupt. Each layer is taken as coherent and uniform, whether or not it could be grown so. This method's gaps are mostly too small, by up to about 0.3 eV in cubic III–V compounds, 0.5 in cubic II–VI ones and 0.9 in ZnO, so it can close a narrow gap that is really open. The random cells' standard errors are only from the scatter between them, and their edges aren't known to have converged with their size. A widely spread valley's centre is only a rough stand-in for a band edge, since real states lie below it. It depends a little on how the two programs' energies are matched, and on how far up its levels are counted. Alloys of very unlike anions can have partly localised states above their valence edge. The check against measurements was made without the larger cells, so it doesn't test that step.", "definition": "A barrier is the step in energy that a carrier meets in passing from the first layer into the second, as the mean of the superlattice's two interfaces. For electrons it is the second layer's conduction edge less the first's, and for holes the first layer's valence edge less the second's.", "barriers_eV": {"HSE06": {"electrons": 0.058, "holes": -0.194}, "HSE06 with spin–orbit coupling": {"electrons": 0.058, "holes": -0.205}}, "alignment_as_calculated": "of type II, with electrons in the first layer and holes in the second, whose edges lie 0.66 eV apart, though its smaller barrier is near enough to zero for the method's error to change the type", "first_layer": {"material": "Si0.40625Ge0.5Sn0.09375", "cell": "one special quasirandom structure of 32 atoms, and 4 random cells of 256 for its edges", "unstrained_a_by_Vegards_law_A": 5.644, "mean_strain_in_plane_percent": 0.11, "strain_along_growth_axis_percent": -0.23, "mean_tensile_stress_in_plane_GPa": 0.3, "mean_bond_lengths_A": {"Ge–Ge": 2.453, "Ge–Sn": 2.565, "Si–Ge": 2.415, "Si–Si": 2.386, "Si–Sn": 2.539, "Sn–Sn": 2.697}, "band_gap_eV": {"HSE06": 0.947, "HSE06 with spin–orbit coupling": 0.863}, "standard_errors_of_the_random_cells_mean_eV": {"valence_edge": 0.005, "conduction_edge": 0.002, "gap": 0.006}, "HSE06_valleys_above_conduction_edge_eV": {"Δ": [0.03, 0.03, 0.0], "X": [0.15, 0.15, 0.13], "L": [0.2, 0.2, 0.2, 0.2], "Γ": [0.86]}, "splitting_of_top_two_valence_bands_from_its_parents_under_this_strain_eV": 0.009, "small_cells_own_highest_level_above_the_valence_edge_eV": 0.072, "structure_before_relaxing": {"cell_A": [[7.99, 0.0, 0.0], [0.0, 7.99, 0.0], [0.0, 0.0, 11.277]], "symbols": ["Si", "Ge", "Ge", "Ge", "Si", "Ge", "Si", "Si", "Sn", "Si", "Ge", "Si", "Si", "Si", "Si", "Ge", "Ge", "Ge", "Ge", "Si", "Ge", "Ge", "Si", "Ge", "Ge", "Sn", "Ge", "Ge", "Ge", "Si", "Si", "Sn"], "positions_A": [[0.0, 0.0, 0.705], [1.998, 0.0, 2.114], [1.998, 1.998, 3.524], [0.0, 1.998, 4.934], [0.0, 0.0, 6.343], [1.998, 0.0, 7.753], [1.998, 1.998, 9.162], [0.0, 1.998, 10.572], [0.0, 3.995, 0.705], [1.998, 3.995, 2.114], [1.998, 5.993, 3.524], [0.0, 5.993, 4.934], [0.0, 3.995, 6.343], [1.998, 3.995, 7.753], [1.998, 5.993, 9.162], [0.0, 5.993, 10.572], [3.995, 0.0, 0.705], [5.993, 0.0, 2.114], [5.993, 1.998, 3.524], [3.995, 1.998, 4.934], [3.995, 0.0, 6.343], [5.993, 0.0, 7.753], [5.993, 1.998, 9.162], [3.995, 1.998, 10.572], [3.995, 3.995, 0.705], [5.993, 3.995, 2.114], [5.993, 5.993, 3.524], [3.995, 5.993, 4.934], [3.995, 3.995, 6.343], [5.993, 3.995, 7.753], [5.993, 5.993, 9.162], [3.995, 5.993, 10.572]]}, "structure_after_relaxing": {"cell_A": [[7.99, 0.0, 0.0], [0.0, 7.99, 0.0], [0.0, 0.0, 11.263]], "symbols": ["Si", "Ge", "Ge", "Ge", "Si", "Ge", "Si", "Si", "Sn", "Si", "Ge", "Si", "Si", "Si", "Si", "Ge", "Ge", "Ge", "Ge", "Si", "Ge", "Ge", "Si", "Ge", "Ge", "Sn", "Ge", "Ge", "Ge", "Si", "Si", "Sn"], "positions_A": [[0.005, 0.037, 0.641], [1.954, 0.022, 2.106], [2.014, 2.006, 3.578], [0.024, 1.99, 5.016], [0.022, -0.012, 6.332], [1.965, 0.015, 7.717], [1.962, 1.985, 9.096], [0.009, 1.883, 10.428], [0.101, 3.972, 0.6], [2.047, 3.974, 2.21], [1.974, 5.983, 3.546], [0.023, 5.999, 5.01], [0.002, 4.002, 6.359], [1.946, 3.977, 7.739], [1.914, 5.996, 9.002], [0.013, 6.116, 10.428], [4.001, 0.078, 0.754], [6.049, 0.029, 2.117], [5.984, 1.897, 3.68], [3.98, 1.974, 4.986], [3.972, 0.031, 6.359], [6.022, 0.015, 7.708], [6.018, 2.005, 9.116], [3.971, 1.984, 10.482], [3.872, 3.902, 0.717], [5.93, 3.982, 2.214], [6.03, 6.102, 3.646], [3.981, 6.02, 4.981], [3.998, 3.967, 6.386], [6.047, 3.978, 7.74], [6.075, 5.981, 9.024], [3.979, 5.991, 10.484]]}}, "second_layer": {"material": "Ge", "cell": "four atoms", "unstrained_a_by_Vegards_law_A": 5.65, "mean_strain_in_plane_percent": 0.0, "strain_along_growth_axis_percent": 0.0, "mean_tensile_stress_in_plane_GPa": -0.0, "mean_bond_lengths_A": {"Ge–Ge": 2.447}, "band_gap_eV": {"HSE06": 0.812, "HSE06 with spin–orbit coupling": 0.716}, "HSE06_valleys_above_conduction_edge_eV": {"L": [-0.0, -0.0, 0.0, 0.0], "Γ": [0.09], "Δ": [0.24, 0.24, 0.24], "X": [0.44, 0.44, 0.44]}, "r2SCAN_splitting_of_top_two_valence_bands_eV": 0.0, "structure_before_relaxing": {"cell_A": [[3.995, 0.0, 0.0], [0.0, 3.995, 0.0], [0.0, 0.0, 5.65]], "symbols": ["Ge", "Ge", "Ge", "Ge"], "positions_A": [[0.0, 0.0, 0.706], [1.998, 0.0, 2.119], [1.998, 1.998, 3.531], [0.0, 1.998, 4.944]]}, "structure_after_relaxing": {"cell_A": [[3.995, 0.0, 0.0], [0.0, 3.995, 0.0], [0.0, 0.0, 5.65]], "symbols": ["Ge", "Ge", "Ge", "Ge"], "positions_A": [[0.0, 0.0, 0.706], [1.998, 0.0, 2.119], [1.998, 1.998, 3.531], [0.0, 1.998, 4.944]]}}, "superlattice_before_relaxing": {"cell_A": [[7.99, 0.0, 0.0], [0.0, 7.99, 0.0], [0.0, 0.0, 33.844]], "symbols": ["Si", "Ge", "Ge", "Ge", "Si", "Ge", "Si", "Si", "Sn", "Si", "Ge", "Si", "Si", "Si", "Si", "Ge", "Ge", "Ge", "Ge", "Si", "Ge", "Ge", "Si", "Ge", "Ge", "Sn", "Ge", "Ge", "Ge", "Si", "Si", "Sn", "Si", "Ge", "Ge", "Ge", "Sn", "Si", "Ge", "Si", "Ge", "Ge", "Ge", "Si", "Ge", "Sn", "Ge", "Ge", "Ge", "Ge", "Ge", "Ge", "Ge", "Ge", "Ge", "Ge", "Ge", "Ge", "Ge", "Ge", "Ge", "Ge", "Ge", "Ge", "Ge", "Ge", "Ge", "Ge", "Ge", "Ge", "Ge", "Ge", "Ge", "Ge", "Ge", "Ge", "Ge", "Ge", "Ge", "Ge", "Ge", "Ge", "Ge", "Ge", "Ge", "Ge", "Ge", "Ge", "Ge", "Ge", "Ge", "Ge", "Ge", "Ge", "Ge", "Ge"], "positions_A": [[0.005, 0.037, 0.641], [1.954, 0.022, 2.106], [2.014, 2.006, 3.578], [0.024, 1.99, 5.016], [0.022, 7.978, 6.332], [1.965, 0.015, 7.717], [1.962, 1.985, 9.096], [0.009, 1.883, 10.428], [0.101, 3.972, 0.6], [2.047, 3.974, 2.21], [1.974, 5.983, 3.546], [0.023, 5.999, 5.01], [0.002, 4.002, 6.359], [1.946, 3.977, 7.739], [1.914, 5.996, 9.002], [0.013, 6.116, 10.428], [4.001, 0.078, 0.754], [6.049, 0.029, 2.117], [5.984, 1.897, 3.68], [3.98, 1.974, 4.986], [3.972, 0.031, 6.359], [6.022, 0.015, 7.708], [6.018, 2.005, 9.116], [3.971, 1.984, 10.482], [3.872, 3.902, 0.717], [5.93, 3.982, 2.214], [6.03, 6.102, 3.646], [3.981, 6.02, 4.981], [3.998, 3.967, 6.386], [6.047, 3.978, 7.74], [6.075, 5.981, 9.024], [3.979, 5.991, 10.484], [0.005, 0.037, 11.904], [1.954, 0.022, 13.369], [2.014, 2.006, 14.84], [0.024, 1.99, 16.279], [0.101, 3.972, 11.863], [2.047, 3.974, 13.472], [1.974, 5.983, 14.809], [0.023, 5.999, 16.272], [4.001, 0.078, 12.017], [6.049, 0.029, 13.38], [5.984, 1.897, 14.943], [3.98, 1.974, 16.249], [3.872, 3.902, 11.979], [5.93, 3.982, 13.476], [6.03, 6.102, 14.909], [3.981, 6.02, 16.243], [7.99, 7.99, 17.6], [1.998, 7.99, 19.013], [1.998, 1.998, 20.425], [7.99, 1.998, 21.838], [7.99, 7.99, 23.25], [1.998, 7.99, 24.663], [1.998, 1.998, 26.075], [7.99, 1.998, 27.488], [7.99, 7.99, 28.9], [1.998, 7.99, 30.313], [1.998, 1.998, 31.725], [7.99, 1.998, 33.138], [7.99, 3.995, 17.6], [1.998, 3.995, 19.013], [1.998, 5.993, 20.425], [7.99, 5.993, 21.838], [7.99, 3.995, 23.25], [1.998, 3.995, 24.663], [1.998, 5.993, 26.075], [7.99, 5.993, 27.488], [7.99, 3.995, 28.9], [1.998, 3.995, 30.313], [1.998, 5.993, 31.725], [7.99, 5.993, 33.138], [3.995, 7.99, 17.6], [5.993, 7.99, 19.013], [5.993, 1.998, 20.425], [3.995, 1.998, 21.838], [3.995, 7.99, 23.25], [5.993, 7.99, 24.663], [5.993, 1.998, 26.075], [3.995, 1.998, 27.488], [3.995, 7.99, 28.9], [5.993, 7.99, 30.313], [5.993, 1.998, 31.725], [3.995, 1.998, 33.138], [3.995, 3.995, 17.6], [5.993, 3.995, 19.013], [5.993, 5.993, 20.425], [3.995, 5.993, 21.838], [3.995, 3.995, 23.25], [5.993, 3.995, 24.663], [5.993, 5.993, 26.075], [3.995, 5.993, 27.488], [3.995, 3.995, 28.9], [5.993, 3.995, 30.313], [5.993, 5.993, 31.725], [3.995, 5.993, 33.138]]}, "superlattice_after_relaxing": {"cell_A": [[7.99, 0.0, 0.0], [0.0, 7.99, 0.0], [0.0, 0.0, 33.844]], "symbols": ["Si", "Ge", "Ge", "Ge", "Si", "Ge", "Si", "Si", "Sn", "Si", "Ge", "Si", "Si", "Si", "Si", "Ge", "Ge", "Ge", "Ge", "Si", "Ge", "Ge", "Si", "Ge", "Ge", "Sn", "Ge", "Ge", "Ge", "Si", "Si", "Sn", "Si", "Ge", "Ge", "Ge", "Sn", "Si", "Ge", "Si", "Ge", "Ge", "Ge", "Si", "Ge", "Sn", "Ge", "Ge", "Ge", "Ge", "Ge", "Ge", "Ge", "Ge", "Ge", "Ge", "Ge", "Ge", "Ge", "Ge", "Ge", "Ge", "Ge", "Ge", "Ge", "Ge", "Ge", "Ge", "Ge", "Ge", "Ge", "Ge", "Ge", "Ge", "Ge", "Ge", "Ge", "Ge", "Ge", "Ge", "Ge", "Ge", "Ge", "Ge", "Ge", "Ge", "Ge", "Ge", "Ge", "Ge", "Ge", "Ge", "Ge", "Ge", "Ge", "Ge"], "positions_A": [[0.002, 0.004, 0.743], [1.968, -0.007, 2.154], [2.042, 2.01, 3.578], [0.023, 1.995, 4.993], [0.023, 7.988, 6.331], [1.959, 0.022, 7.724], [1.96, 1.991, 9.099], [0.01, 1.891, 10.427], [0.109, 3.988, 0.659], [2.073, 3.997, 2.231], [1.978, 5.975, 3.599], [0.024, 5.992, 5.041], [0.003, 3.992, 6.364], [1.943, 3.973, 7.744], [1.91, 5.994, 8.999], [0.014, 6.111, 10.426], [3.991, -0.015, 0.761], [6.024, -0.006, 2.159], [5.959, 1.9, 3.674], [3.983, 1.976, 5.009], [3.973, 0.034, 6.38], [6.029, 0.021, 7.715], [6.024, 2.009, 9.118], [3.975, 1.992, 10.469], [3.869, 4.006, 0.685], [5.907, 4.001, 2.223], [6.027, 6.088, 3.697], [3.982, 6.014, 5.023], [3.999, 3.962, 6.41], [6.052, 3.974, 7.745], [6.082, 5.98, 9.019], [3.983, 5.988, 10.471], [0.007, 0.04, 11.884], [1.958, 0.028, 13.332], [2.019, 1.994, 14.821], [0.033, 1.978, 16.26], [0.097, 3.972, 11.872], [2.056, 3.972, 13.464], [1.986, 6.0, 14.769], [0.032, 6.018, 16.204], [4.004, 0.083, 11.988], [6.049, 0.035, 13.345], [5.984, 1.878, 14.936], [3.977, 1.947, 16.237], [3.877, 3.902, 11.971], [5.924, 3.98, 13.486], [6.023, 6.126, 14.881], [3.978, 6.051, 16.219], [8.031, 7.951, 17.635], [1.995, 7.985, 19.083], [1.993, 2.018, 20.438], [7.988, 2.007, 21.844], [7.99, 7.989, 23.247], [1.996, 7.991, 24.666], [1.991, 2.003, 26.077], [7.983, 2.001, 27.491], [7.972, 7.99, 28.892], [2.022, 7.99, 30.228], [2.01, 1.941, 31.686], [8.005, 1.856, 33.08], [7.997, 4.038, 17.587], [2.01, 4.004, 18.999], [2.011, 5.976, 20.451], [7.987, 5.985, 21.836], [7.986, 3.997, 23.252], [1.993, 3.993, 24.659], [1.992, 5.986, 26.074], [7.983, 5.987, 27.489], [7.985, 3.993, 28.912], [1.987, 3.993, 30.336], [2.002, 6.047, 31.682], [8.005, 6.131, 33.091], [3.962, 8.018, 17.66], [6.001, 7.985, 19.013], [6.004, 2.003, 20.413], [4.003, 2.004, 21.831], [3.997, 7.997, 23.252], [5.994, 7.991, 24.665], [5.996, 2.006, 26.07], [3.998, 2.016, 27.473], [4.007, 7.988, 28.836], [5.958, 7.989, 30.294], [5.967, 1.975, 31.736], [3.963, 1.974, 33.162], [4.0, 3.975, 17.557], [5.991, 4.004, 18.995], [5.985, 5.99, 20.426], [4.003, 5.988, 21.857], [4.0, 3.99, 23.258], [5.997, 3.993, 24.659], [5.995, 5.983, 26.067], [3.998, 5.973, 27.472], [3.992, 3.995, 28.921], [5.995, 3.993, 30.341], [5.973, 6.013, 31.733], [3.962, 6.013, 33.14]]}, "run_times": ["r²SCAN+rVV10 relaxation of the 32-atom cell in our DFT code (32 atoms): 17 s on 16 vCPUs (Intel Xeon).", "HSE06 levels of the 32-atom cell in our DFT code (32 atoms): 26 s on 16 vCPUs (AMD EPYC).", "r²SCAN+rVV10 relaxation of a random cell of 256 atoms in our DFT code, 4 runs (256 atoms): 187 to 363 s each on 32 vCPUs (AMD EPYC, Intel Xeon).", "HSE06 levels of a random cell of 256 atoms in our DFT code, 4 runs (256 atoms): 21 to 23 s each on one H200."]}